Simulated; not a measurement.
{"reaction": "[Mn(C₂O₄)(H₂O)₄] + C₂O₄²⁻ ⇌ [Mn(C₂O₄)₂(H₂O)₂]²⁻ + 2 H₂O", "what": "Binding of C₂O₄²⁻, to give Mn(II) with 2 × oxalate, at a net charge of −2", "ligand": {"name": "oxalate", "as_a_neutral_molecule": "C₂H₂O₄", "SMILES_without_its_movable_protons,_and_with_its_donors_numbered": "[O-:1]C(=[O:2])C([O-:3])=[O:4]"}, "about": "An equilibrium in water at 25 °C and infinite dilution, of the sort that decides what wet etches, cleans and polishes dissolve and keep in solution. A complex here has one central atom, and is given in its lowest form found, with whatever number of bound waters that has. Ions and ligands are crossed to fill series, so many of these species would really precipitate, polymerise or react further, or form too slowly to be seen, and none of that is considered.", "series": ["Binding of C₂O₄²⁻, to give M(II) with 2 × oxalate, at a net charge of −2", "Binding of L, with a charge of −2, to give Mn(II) with 2 × L, at a net charge of −2", "Binding of C₂O₄²⁻, to give Mn(II) with n × oxalate, at a net charge of +2 − 2n"], "method": {"solvent": "There are two models of the water, both inside a continuum. The fuller one gives each solute 12 explicit outer waters, beyond any that are bound to its centre. The other has no outer waters. The continuum has no hydrogen bonds, and hydrates small or highly charged ions too weakly, so without outer waters a reaction that neutralises charge is often too favourable by many powers of ten.", "structures": "The learned potential OrbMol-v2, with a cheap continuum and corrections from DFT, searched the number of bound waters, the donors, the protons' places, the shape and the conformation. The lowest forms were then relaxed in B3LYP-D4 by PySCF, in C-PCM water with SMD's radii, with def2-SVP on H to F, def2-TZVP on heavier atoms (less the main groups' f functions), and diffuse functions on N, chalcogens and halogens. They were ranked by their free energy in ωB97M-V, the main method, less 8 kJ/mol for each bound water, which is our estimate of its gain from outer waters. The lowest was given outer waters, as were any close second and any likely form with one or two more bound waters, which may last only among outer ones. The lowest of those was then taken, by that method and the potential's vibrations, or by DFT's own where those were in doubt. It's used in every method. The model with no outer waters uses the form from which that cluster was begun, which needn't be its own lowest. Except under its clusters, a species is described below as it is with no outer waters.", "outer_waters": "The learned potential searched about 250 arrangements of the outer waters on that form, and B3LYP-D4 relaxed the whole of the likeliest cluster in which the solute keeps its protons and ligands. Its vibrations are from one-sided differences of DFT's forces, less the potential's estimate of their anharmonic error. A solute X has the chemical potential of X(H₂O)₁₂, less that of (H₂O)₁₂ at a twelfth of the liquid's concentration. One minimum so stands for the liquid's many arrangements. Bound waters may come off as it relaxes, which leaves more than 12 outer ones, and those further ones are subtracted at water's own chemical potential. The solute's conformation isn't searched again among the waters, so it may keep an inner hydrogen bond that they would really open. A free ligand, or an ion with only water's ligands, usually has the mean of two or three independent searches. Any CCSD(T) value with outer waters is ωB97M-V's, plus what CCSD(T) changes in the reaction without them, in which each proton is for this counted as H₃O⁺ less H₂O. There is none if a species has another form among the waters.", "free_energies": "All methods share the terms for nuclear motion: a rigid rotor with B3LYP-D4's unscaled harmonic vibrations, from differences of its forces, with Grimme's free-rotor entropy for modes under about 100 cm⁻¹. Small imaginary wavenumbers, which waters' nearly free turns often give, count as real. The terms include the spin's multiplicity and the symmetry number, which for a complex and its clusters is that of its donors on the nearest ideal polyhedron, halved if it's chiral and its ligand isn't. A linear complex has the whole molecule's, if that is larger. Other forms, conformers and orbital degeneracy aren't counted. Solutes are at 1 mol/L, and water is the pure liquid.", "stand_ins": "So it searched again, with a closed-shell element standing in for the centre, for the forms and outer waters of [Mn(C₂O₄)₂(H₂O)₂]²⁻. DFT relaxed both results with the real element, and the second was taken if it was clearly lower or a new form.", "energies": "Final energies are single points by PySCF, in the def2-TZVPD basis with density fitting, in SMD's continuum of water at 25 °C, with SMD18's radii for Br and I and at least 2 Å for each metal. Elements past Kr have def2's scalar-relativistic core potentials, and there is no other relativity, no spin–orbit coupling and no counterpoise correction. The second continuum is C-PCM, with 1.2 times the van der Waals radii (1.32 Å for H, and at least 2.4 Å for metals) and no surface tensions. The values in a vacuum are on the same structures. There most ions with two or more negative charges don't bind their last electrons, which only the basis holds in. Open shells are unrestricted. Several fillings of the centre's open shell were tried where its levels lie close.", "water": "With outer waters, a water molecule's chemical potential is the step from (H₂O)₁₂ to (H₂O)₁₃, by the means of about 16 searches of each. Without them, it's that of one molecule in the continuum, at 55.34 mol/L.", "properties": "Charges, spins and Wiberg's bond orders are of ωB97M-V's orbitals in SMD, in intrinsic atomic orbitals that are built on the free atoms' Hartree–Fock orbitals. The frontier levels are that calculation's too, where the lowest empty one is often a diffuse state, and the dipole is about the centre of mass.", "tests": "Of 464 species that were searched again with twice the starts, 13 came out over 14 kJ/mol lower with outer waters, which is 2.5 powers of ten in a constant, and 13 as much higher. The largest fall was 25 kJ/mol. Of 925 searches of outer waters on ions that had several, 1 ended over 25 kJ/mol above their middle one, or the lower of two. Such a stray is left out, but wouldn't be noticed in a complex with a ligand, which nearly always has only one. In 189 reactions with no outer waters, ωB97M-V/def2-QZVPPD was 2.9 kJ/mol from the main method on average (4.2% of their free energies' mean size). In 189 reactions with no outer waters, ωB97M-V by Psi4 was 0.9 kJ/mol from the main method on average (1.3% of their free energies' mean size).", "runs": "The runs below include those on rival forms, whose warnings needn't apply to the forms that are used."}, "results": [{"model": "with 12 outer waters", "equation": "[Mn(C₂O₄)(H₂O)₄] + C₂O₄²⁻ ⇌ [Mn(C₂O₄)₂(H₂O)₂]²⁻ + 2 H₂O", "known_error": "Against 553 binding constants that were measured, or follow from measured constants, ωB97M-V's values with 12 outer waters were 2.5 powers of ten off on average (50% of their mean size), with a mean error of +1.8. The other methods' average misses were: PBE0-D3(BJ) 3.3, r²SCAN-D4 2.9, CCSD(T) 2.5 (on 131). Between like-charged cases that differ only in the ion or the ligand, the 2741 changes were off by 67% of their measured mean size, and 92% of the 1754 of a power of ten or more had the right sign. Within one oxidation state, the 2708 changes were off by 67% of their measured mean size, and 92% of the 1736 of a power of ten or more had the right sign. The check of ωB97M-V, whose marks were 2 powers of ten, 50% and 85%, was missed. For the 172 with a ligand that we class, like this one, as binding by two donors, the mean error was +2.3, with a standard deviation of 1.8. For the 9 with this case's charges, the mean error was +1.2, with a standard deviation of 2.5. For the 22 with this ion, the mean error was +1.9, with a standard deviation of 3.3. For the 9 with this ligand, the mean error was +1.9, with a standard deviation of 1.5.", "scatter": "Independent searches of one solute's outer waters scatter by about 6 kJ/mol, which here is a standard deviation of about 1.5 in the value.", "log₁₀ K of binding": {"ωB97M-V": 3.3, "PBE0-D3(BJ)": 3.3, "r²SCAN-D4": 2.7}, "agreement": "The 3 methods agree in sign, and span 0.6, or 18% of ωB97M-V's value. They share the structures and the model of the water, whose errors aren't in that spread."}, {"model": "with no outer waters", "equation": "[Mn(C₂O₄)(H₂O)₄] + C₂O₄²⁻ ⇌ [Mn(C₂O₄)₂(H₂O)₂]²⁻ + 2 H₂O", "known_error": "Against 553 binding constants that were measured, or follow from measured constants, ωB97M-V's values with no outer waters were 9.3 powers of ten off on average (185% of their mean size), with a mean error of +9.3. The other methods' average misses were: PBE0-D3(BJ) 10.0, r²SCAN-D4 10.1, LC-ωPBE-D3(BJ) 10.4, CCSD(T) 9.1 (on 188). Between like-charged cases that differ only in the ion or the ligand, the 2741 changes were off by 121% of their measured mean size, and 93% of the 1754 of a power of ten or more had the right sign. Within one oxidation state, the 2708 changes were off by 120% of their measured mean size, and 93% of the 1736 of a power of ten or more had the right sign. The check of ωB97M-V, whose marks were 2 powers of ten, 50% and 85%, was missed. For the 172 with a ligand that we class, like this one, as binding by two donors, the mean error was +9.8, with a standard deviation of 4.6. For the 9 with this case's charges, the mean error was +9.2, with a standard deviation of 4.6. For the 22 with this ion, the mean error was +7.7, with a standard deviation of 5.3. For the 9 with this ligand, the mean error was +8.8, with a standard deviation of 1.9.", "log₁₀ K of binding": {"ωB97M-V": 8.7, "PBE0-D3(BJ)": 8.3, "r²SCAN-D4": 8.6, "LC-ωPBE-D3(BJ)": 8.9}, "agreement": "The 4 methods agree in sign, and span 0.6, or 7% of ωB97M-V's value. They share the structures and the model of the water, whose errors aren't in that spread.", "in_another_continuum": {"ωB97M-V in C-PCM": 12.7}}], "free_energy's_parts_kJ_per_mol": {"ωB97M-V energy in a vacuum": -366.1, "ωB97M-V SMD solvation": 319.0, "B3LYP-D4 nuclear motion, with spin and symmetry": -2.6, "total with no outer waters": -49.7, "ωB97M-V change to the model with outer waters": 30.8, "total with 12 outer waters": -18.9}, "species": [{"species": "[Mn(C₂O₄)(H₂O)₄]", "spin": "sextet", "spins_tried": ["sextet"], "ωB97M-V_⟨S²⟩": 8.752, "coordination_number": 6, "shape": "octahedral", "opposite_each_other": ["H₂O and H₂O", "H₂O and carboxyl O of C₂O₄", "H₂O and carboxyl O of C₂O₄"], "bonds_to_the_centre": [{"donor": "carboxyl O of C₂O₄", "B3LYP-D4_lengths_Å": [2.146, 2.15], "ωB97M-V_bond_orders": [0.19, 0.18]}, {"donor": "H₂O", "B3LYP-D4_lengths_Å": [2.222, 2.233, 2.242, 2.258], "ωB97M-V_bond_orders": [0.14, 0.14, 0.14, 0.14]}], "ωB97M-V_charges_e": {"Mn": 1.45, "C₂O₄": -1.77, "H₂O, on average": 0.08}, "ωB97M-V_spin_on_the_centre": 4.79, "most_positive_proton": {"on": "O", "ωB97M-V_charge_e": 0.433, "B3LYP-D4_bond_length_Å": 0.971}, "ωB97M-V_levels_eV": {"highest filled": -8.836, "lowest empty": 0.504}, "ωB97M-V_dipole_D": 27.67, "ωB97M-V_SMD_solvation_energy_kJ_per_mol": -342.3, "B3LYP-D4_zero_point_energy_kJ_per_mol": 316.5, "symmetry_number": 2, "searched": {"relaxations by the learned potential": 660, "constitutions ranked by DFT": 80, "forms that DFT began to relax": 15}, "other_forms": [{"form": "[Mn(C₂O₄)(H₂O)₅]", "spin": "sextet", "shape": "pentagonal bipyramidal", "donors": {"carboxyl O of C₂O₄": 2, "H₂O": 5}, "free_energy_above_it_with_no_outer_waters_kJ_per_mol": {"ωB97M-V": 18.8, "PBE0-D3(BJ)": 23.5, "r²SCAN-D4": 17.7, "LC-ωPBE-D3(BJ)": 25.6}}, {"form": "[Mn(C₂O₄)(H₂O)₃]", "spin": "sextet", "shape": "trigonal bipyramidal", "donors": {"carboxyl O of C₂O₄": 2, "H₂O": 3}, "free_energy_above_it_with_no_outer_waters_kJ_per_mol": {"ωB97M-V": 13.1, "PBE0-D3(BJ)": 8.5, "r²SCAN-D4": 12.8, "LC-ωPBE-D3(BJ)": 7.5}}], "forms_compared_with_outer_waters": {"about": "Each is from its own search, and as DFT left it. Their free energies are by ωB97M-V and the learned potential's vibrations, and are unsure by about 10 kJ/mol. ", "forms": [{"form": "[Mn(C₂O₄)(H₂O)₄]", "spin": "sextet", "shape": "octahedral", "donors": {"carboxyl O of C₂O₄": 2, "H₂O": 4}, "free_energy_kJ_per_mol": 0}, {"form": "[Mn(C₂O₄)(H₂O)₅]", "spin": "sextet", "shape": "pentagonal bipyramidal", "donors": {"carboxyl O of C₂O₄": 2, "H₂O": 5}, "free_energy_kJ_per_mol": 20}]}, "its_clusters_with_outer_waters": [{"hydrogen_bonds_given_to_the_outer_waters": 8, "hydrogen_bonds_taken_from_them": 7, "ωB97M-V_charge_on_them_e": 0.08, "B3LYP-D4_bonds_to_the_centre_Å": {"carboxyl O of C₂O₄": [2.181, 2.186], "H₂O": [2.168, 2.228, 2.256, 2.262]}, "ωB97M-V_chemical_potential_less_that_with_no_outer_waters_kJ_per_mol": -20.2}]}, {"species": "C₂O₄²⁻", "spin": "singlet", "ωB97M-V_most_negative_donor's_charge_e": -0.78, "ωB97M-V_levels_eV": {"highest filled": -8.676, "lowest empty": 1.176}, "ωB97M-V_dipole_D": 0.0, "ωB97M-V_SMD_solvation_energy_kJ_per_mol": -932.7, "B3LYP-D4_zero_point_energy_kJ_per_mol": 61.3, "symmetry_number": 4, "searched": {"relaxations by the learned potential": 176, "constitutions ranked by DFT": 1, "forms that DFT began to relax": 2}, "its_clusters_with_outer_waters": [{"hydrogen_bonds_given_to_the_outer_waters": 0, "hydrogen_bonds_taken_from_them": 8, "ωB97M-V_charge_on_them_e": -0.58, "ωB97M-V_chemical_potential_less_that_with_no_outer_waters_kJ_per_mol": -24.8}, {"hydrogen_bonds_given_to_the_outer_waters": 0, "hydrogen_bonds_taken_from_them": 8, "ωB97M-V_charge_on_them_e": -0.53, "ωB97M-V_chemical_potential_less_that_with_no_outer_waters_kJ_per_mol": -19.6}, {"hydrogen_bonds_given_to_the_outer_waters": 0, "hydrogen_bonds_taken_from_them": 8, "ωB97M-V_charge_on_them_e": -0.59, "ωB97M-V_chemical_potential_less_that_with_no_outer_waters_kJ_per_mol": -25.5}]}, {"species": "[Mn(C₂O₄)₂(H₂O)₂]²⁻", "spin": "sextet", "spins_tried": ["sextet"], "ωB97M-V_⟨S²⟩": 8.752, "coordination_number": 6, "shape": "distorted octahedral", "opposite_each_other": ["H₂O and carboxyl O of C₂O₄", "H₂O and carboxyl O of C₂O₄", "carboxyl O of C₂O₄ and carboxyl O of C₂O₄"], "bonds_to_the_centre": [{"donor": "carboxyl O of C₂O₄", "B3LYP-D4_lengths_Å": [2.164, 2.164, 2.172, 2.172], "ωB97M-V_bond_orders": [0.17, 0.17, 0.17, 0.17]}, {"donor": "H₂O", "B3LYP-D4_lengths_Å": [2.277, 2.278], "ωB97M-V_bond_orders": [0.13, 0.13]}], "ωB97M-V_charges_e": {"Mn": 1.43, "C₂O₄, on average": -1.78, "H₂O, on average": 0.07}, "ωB97M-V_spin_on_the_centre": 4.78, "most_positive_proton": {"on": "O", "ωB97M-V_charge_e": 0.428, "B3LYP-D4_bond_length_Å": 0.971}, "ωB97M-V_levels_eV": {"highest filled": -8.371, "lowest empty": 0.743}, "ωB97M-V_dipole_D": 20.68, "ωB97M-V_SMD_solvation_energy_kJ_per_mol": -894.3, "B3LYP-D4_zero_point_energy_kJ_per_mol": 259.2, "symmetry_number": 1.0, "searched": {"relaxations by the learned potential": 616, "constitutions ranked by DFT": 64, "forms that DFT began to relax": 18}, "other_forms": [{"form": "[Mn(C₂O₄)₂(H₂O)]²⁻", "spin": "sextet", "shape": "trigonal bipyramidal", "donors": {"carboxyl O of C₂O₄": 4, "H₂O": 1}, "free_energy_above_it_with_no_outer_waters_kJ_per_mol": {"ωB97M-V": 3.0, "PBE0-D3(BJ)": -2.4, "r²SCAN-D4": 1.6, "LC-ωPBE-D3(BJ)": -3.2}}, {"form": "[Mn(C₂O₄)₂(H₂O)₃]²⁻", "spin": "sextet", "shape": "octahedral", "donors": {"carboxyl O of C₂O₄": 3, "H₂O": 3}, "free_energy_above_it_with_no_outer_waters_kJ_per_mol": {"ωB97M-V": 26.6, "PBE0-D3(BJ)": 24.0, "r²SCAN-D4": 21.3, "LC-ωPBE-D3(BJ)": 30.1}}], "B3LYP-D4_harmonic_wavenumbers_cm⁻¹": "27 30 34 50 64 78 87 91 108 113 121 130 142 172 187 208 250 264 265 324 343 345 352 471 476 487 492 495 496 573 573 766 767 862 862 889 891 1332 1333 1438 1444 1577 1577 1636 1643 1644 1648 3756 3758 3833 3834", "B3LYP-D4_atoms_Å": "Mn 0.000 0.000 0.000; O 0.337 -2.026 0.705; C 1.543 -2.348 0.956; O 1.932 -3.451 1.372; C 2.610 -1.215 0.705; O 2.143 -0.109 0.278; O 3.806 -1.459 0.932; O -2.139 0.013 -0.332; C -2.536 -0.205 -1.523; O -3.718 -0.227 -1.901; C -1.394 -0.462 -2.579; O -1.712 -0.689 -3.758; O -0.207 -0.414 -2.122; O 0.302 2.203 -0.495; O -0.457 0.636 2.138; H 0.324 0.704 2.712; H -0.506 2.654 -0.787; H 0.645 2.749 0.231; H -0.909 1.490 2.227", "its_clusters_with_outer_waters": [{"hydrogen_bonds_given_to_the_outer_waters": 4, "hydrogen_bonds_taken_from_them": 10, "ωB97M-V_charge_on_them_e": -0.44, "B3LYP-D4_bonds_to_the_centre_Å": {"carboxyl O of C₂O₄": [2.176, 2.182, 2.21, 2.21], "H₂O": [2.216, 2.23]}, "ωB97M-V_chemical_potential_less_that_with_no_outer_waters_kJ_per_mol": -30.7}], "the_first_cluster's_B3LYP-D4_atoms_Å": "Mn 0.000 0.000 0.000; O 0.191 -2.165 0.401; C 1.370 -2.608 0.532; O 1.700 -3.811 0.554; C 2.486 -1.515 0.668; O 2.059 -0.316 0.629; O 3.672 -1.855 0.793; O -2.041 -0.115 -0.762; C -2.219 -0.348 -2.000; O -3.314 -0.459 -2.572; C -0.899 -0.494 -2.832; O -0.973 -0.621 -4.071; O 0.170 -0.460 -2.154; O 0.592 2.091 -0.501; O -0.791 0.687 1.953; H -0.372 1.553 2.166; H 1.502 2.095 -0.889; H 0.659 2.592 0.342; H -1.761 0.848 1.892; O -1.577 -3.608 -1.242; H -1.034 -3.007 -0.690; H -1.172 -4.479 -1.045; O 3.071 1.571 2.305; H 3.867 1.966 1.919; H 2.797 0.874 1.659; O 5.158 0.430 -0.161; H 4.462 0.953 -0.612; H 4.680 -0.338 0.215; O 1.201 0.012 -5.673; H 1.005 0.897 -6.017; H 0.417 -0.222 -5.119; O 0.757 2.949 2.121; H 0.711 3.783 2.611; H 1.660 2.568 2.284; O 2.629 -0.156 -3.255; H 2.362 0.008 -4.185; H 1.759 -0.360 -2.831; O 4.085 -5.128 1.018; H 3.779 -6.046 0.985; H 3.274 -4.593 0.852; O -3.036 -0.507 -5.892; H -3.895 -0.501 -5.444; H -2.378 -0.552 -5.159; O -3.505 0.845 1.276; H -3.101 0.512 0.435; H -3.757 1.761 1.087; O 0.006 -5.793 -0.334; H 0.596 -5.096 0.045; H -0.398 -6.221 0.436; O 3.123 1.890 -1.576; H 3.456 2.677 -2.034; H 2.984 1.206 -2.286; O -5.526 -0.308 -0.882; H -5.166 0.014 -0.040; H -4.737 -0.357 -1.472"}], "run_times": ["a search by a learned potential (OrbMol-v2, with a cheap continuum), with single points by B3LYP-D4 in C-PCM water in PySCF (22 atoms): 362 s on 16 vCPUs (AMD EPYC).", "relaxation of the likeliest forms by B3LYP-D4 in C-PCM water, in PySCF, 5 runs (22 to 25 atoms): 237 to 1,413 s each on 16 vCPUs (AMD EPYC, Intel Xeon).", "a search by a learned potential (OrbMol-v2, with a cheap continuum), with single points and forces by B3LYP-D4 in C-PCM water in PySCF, 3 runs (22 to 25 atoms): 382 to 913 s each on 16 vCPUs (AMD EPYC, Intel Xeon).", "a search by a learned potential (OrbMol-v2, with a cheap continuum), with single points by B3LYP-D4 in C-PCM water in PySCF, 2 runs (3 to 6 atoms): 18 to 52 s each on 8 vCPUs (AMD EPYC).", "relaxation of the likeliest forms by B3LYP-D4 in C-PCM water, in PySCF, 2 runs (3 to 6 atoms): 17 to 27 s each on 4 vCPUs (AMD EPYC).", "vibrations by B3LYP-D4 in C-PCM water, in PySCF, 2 runs (3 to 6 atoms): 5 to 36 s each on 4 vCPUs (AMD EPYC).", "def2-TZVPD single points in PySCF, in four functionals in SMD water, and in ωB97M-V also in C-PCM and a vacuum, 9 runs (3 to 22 atoms): 11 to 1,408 s each on 4 vCPUs (AMD EPYC).", "vibrations by B3LYP-D4 in C-PCM water, in PySCF, 6 runs (16 to 22 atoms): 274 to 1,253 s each on 16 vCPUs (AMD EPYC).", "a search of outer waters by a learned potential (OrbMol-v2, with a cheap continuum), 6 runs (42 to 58 atoms): 415 to 1,320 s each on 32 vCPUs (AMD EPYC, Intel Xeon).", "relaxation with outer waters by B3LYP-D4 in C-PCM water, in PySCF, 4 runs (55 to 58 atoms): 988 to 1,936 s each on 32 vCPUs (AMD EPYC, Intel Xeon).", "def2-TZVPD single points in PySCF, in three functionals in SMD water, 3 runs (55 to 58 atoms): 1,080 to 1,512 s each on 32 vCPUs (AMD EPYC, Intel Xeon).", "vibrations with outer waters by B3LYP-D4 in C-PCM water, in PySCF, 11 runs (42 to 55 atoms): 1,340 to 2,589 s each on 32 vCPUs (AMD EPYC, Intel Xeon).", "relaxation with outer waters by B3LYP-D4 in C-PCM water, in PySCF, 3 runs (42 atoms): 591 to 2,362 s each on 16 vCPUs (AMD EPYC, Intel Xeon).", "def2-TZVPD single points in PySCF, in three functionals in SMD water, 3 runs (42 atoms): 539 to 714 s each on 16 vCPUs (AMD EPYC).", "a search by a learned potential (OrbMol-v2, with a cheap continuum and a closed-shell stand-in for the centre), with single points and forces by B3LYP-D4 in C-PCM water in PySCF (25 atoms): 937 s on 16 vCPUs (AMD EPYC).", "def2-TZVPD single points in PySCF, in four functionals in SMD water, and in ωB97M-V also in C-PCM and a vacuum, 3 runs (19 to 25 atoms): 684 to 1,970 s each on 8 vCPUs (AMD EPYC, Intel Xeon).", "a search of outer waters by a learned potential (OrbMol-v2, with a cheap continuum), with a closed-shell stand-in for the centre (55 atoms): 1,402 s on 32 vCPUs (AMD EPYC)."]}